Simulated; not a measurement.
{"material": "amorphous SiO₂/largely crystalline HfO₂ with an oxide layer of 75% Ti and 25% Sn", "family": "dipole layers between amorphous silica and largely crystalline hafnia", "design": {"dopant": "Sn", "codopant": "Ti", "share": 75}, "added_cations_1e14_per_cm2": {"Sn": 1.81, "Ti": 5.44}, "method": "Learned potentials made this structure. NEP89 quenched the two films, and PET-MAD relaxed them, and then, with every mass set to 25 u, melted the middle of the stack at 5000 K, held it at 3200 K for 4.5 ps, cooled it to 1400 K in 9 ps and then to 100 K, and relaxed it. r²SCAN at 500 eV (PAW, Γ point, dipole correction) then relaxed it for up to 12 steps, towards 0.12 eV/Å. Atoms tagged 0 stayed where the potentials put them, and those tagged 2 moved as one body. The undoped stacks' and crystalline oxides' values were calculated beforehand in the DFT code, with the same PAW files. A threshold shift is the vacuum step of a blank, which is the same stack with a layer of HfO₂, less this stack's.", "check_against_measurements": "This method missed its check: for six elements, differences between mean shifts were 0.32 V off, where 0.25 was allowed and predicting no change gives 0.44. That supports a large change's direction, and not its size. The other quantities are unchecked. No measured shift was compared for Sn. Measured with Ti alone, in other stacks: about +0.25 V for 1 nm of its oxide (Maeng et al., Applied Physics Letters 96, 082905, 2010).", "limits": "There is no silicon channel, gate metal or fixed charge, and the layer was put at the interface by hand. The potentials have no explicit long-range electrostatics. PET-MAD's energies favour large dipoles more than r²SCAN's do, so it probably exaggerates differences between layers. The slab's free faces can set its gap. The melt's height is fixed by an assumed volume for each oxide, which the added thickness mostly repeats.", "note": "This is one small glass. Its step scatters from glass to glass by 0.6 to 1.2 V, depending on the layer, so only the mean of many is a prediction. A state's shares are as the DFT code divides it among the atoms, and another division would give other shares.", "zero_of_the_shifts": "The blank only adds HfO₂ to HfO₂, which should shift nothing, yet its vacuum step lies 0.26 ± 0.05 V from that of the stack with no layer, for an unknown cause. So the zero of these shifts is unsure by about that much, and those from the blank were mostly more negative than the measured ones. This layer's mean shift is negative from the blank and positive from the stack with no layer, so the calculation doesn't show which way it moves a threshold.", "threshold_shift_of_all_cells_V": {"mean": -0.15, "standard_error": 0.065, "cells": 123, "mean_from_the_stack_with_no_layer": 0.126}, "r2SCAN": {"vacuum_step_hafnia_less_silica_eV": -1.147, "slab_gap_eV": 2.677, "highest_filled_state_shares": {"O": 0.95, "Si": 0.0, "Hf": 0.05, "Sn": 0.0, "Ti": 0.0}, "lowest_empty_state_shares": {"O": 0.22, "Si": 0.0, "Hf": 0.03, "Sn": 0.05, "Ti": 0.7}, "threshold_shift_V": -0.472, "largest_force_left_eV_per_angstrom": 0.094, "dopants": {"Sn": {"effective_coordination_number": 5.12, "oxygen_bond_angstrom": 2.04, "share_of_its_oxygens_on_Si": 0.22, "share_of_its_oxygens_on_Hf": 0.44}, "Ti": {"effective_coordination_number": 4.3, "oxygen_bond_angstrom": 1.877, "share_of_its_oxygens_on_Si": 0.32, "share_of_its_oxygens_on_Hf": 0.6}}, "Si_O_Si_bridges": 42, "oxygens_on_one_Si": 12, "O_O_bonds": 0}, "structure_from_the_learned_potentials": {"cell_angstrom": [10.5, 10.5, 29.0], "elements": "O O O O O O Si Si O Si Si O Si Si O O O Si O O O O O Si O Si O O O O O O Si O O Si Si Si O Si O O O O Si O O O Si O O Si Si Si O Si O O O Si O Si O O O Si O O O Si O O O Hf O Hf O O Hf O O O O O Hf Hf O O O O O O Hf O Hf O O O O Hf O O O O O O Hf Hf Hf Hf O O Hf O O O Hf Hf O O O Hf O O O Hf Hf Hf O Hf O O O Hf Hf O O Hf O O O O O Hf O O O O Sn Ti O O O O Ti O O O O O O O Ti Ti O Ti Sn Ti", "tags": "010010110101110000001111100001100101110110010101000011100010001111111111211221122212122212112112111122211112121122222122212122222121121112112111111111111111111111111111", "positions_angstrom": [[6.141, 8.973, 7.346], [0.269, 4.081, 13.05], [9.391, 1.949, 9.106], [10.166, 5.298, 6.3], [0.969, 7.716, 9.841], [6.963, 2.756, 8.459], [8.356, 3.206, 9.233], [8.05, 6.959, 13.362], [1.742, 6.793, 5.528], [4.491, 8.611, 10.446], [8.683, 5.002, 6.906], [8.92, 0.099, 11.182], [7.431, 4.411, 11.82], [0.081, 2.73, 13.92], [5.403, 3.307, 6.501], [3.148, 7.397, 7.705], [1.824, 9.548, 8.029], [3.17, 6.574, 6.3], [3.683, 3.306, 8.479], [4.172, 9.455, 9.095], [5.391, 9.49, 11.436], [6.694, 3.51, 12.939], [6.643, 7.069, 14.175], [3.341, 3.6, 10.105], [5.395, 7.35, 10.023], [0.199, 6.823, 6.05], [8.494, 9.266, 6.622], [4.538, 7.1, 5.572], [6.724, 8.22, 5.051], [4.049, 2.339, 10.83], [2.625, 0.326, 11.917], [7.877, 6.436, 6.685], [0.592, 8.653, 8.616], [1.909, 3.782, 10.918], [10.077, 9.801, 9.1], [9.034, 0.394, 9.588], [1.619, 7.654, 11.306], [5.667, 10.124, 12.89], [7.638, 0.006, 8.86], [5.76, 8.101, 15.112], [5.036, 0.192, 18.089], [3.407, 5.007, 6.552], [8.854, 4.558, 8.48], [1.249, 6.187, 11.822], [5.357, 8.448, 5.989], [8.255, 5.544, 12.628], [4.016, 9.436, 6.331], [2.694, 4.903, 13.481], [8.147, 7.855, 5.84], [7.968, 3.675, 6.221], [6.979, 1.038, 6.513], [7.304, 10.127, 7.334], [3.644, 1.556, 12.194], [5.283, 5.771, 9.929], [7.227, 10.421, 13.125], [4.506, 4.257, 7.467], [0.11, 7.644, 7.452], [5.345, 5.358, 8.381], [9.176, 7.001, 14.562], [3.329, 9.028, 7.78], [9.567, 7.525, 5.072], [6.842, 2.643, 6.849], [8.287, 3.458, 10.832], [9.646, 9.767, 13.669], [3.196, 7.994, 11.187], [8.536, 9.739, 12.5], [3.931, 5.08, 10.469], [1.271, 2.639, 15.075], [6.461, 5.175, 10.815], [1.582, 4.69, 12.272], [8.214, 8.148, 12.269], [4.987, 1.061, 12.931], [10.342, 3.604, 23.947], [3.408, 9.202, 18.801], [0.137, 7.761, 19.555], [10.34, 10.294, 22.422], [5.091, 9.176, 22.135], [6.865, 5.632, 20.161], [4.914, 6.528, 19.877], [5.09, 6.454, 21.935], [5.091, 3.924, 22.125], [6.838, 3.605, 23.945], [3.376, 5.272, 20.292], [8.59, 9.179, 22.129], [5.122, 1.444, 19.831], [6.84, 5.043, 22.415], [10.343, 6.41, 23.887], [10.338, 1.161, 23.899], [7.377, 4.788, 16.12], [1.59, 9.174, 22.13], [10.392, 5.348, 20.234], [3.216, 7.812, 20.232], [1.59, 7.702, 23.519], [5.383, 2.724, 18.005], [10.487, 8.585, 15.148], [8.591, 3.929, 22.133], [8.375, 0.238, 18.052], [9.129, 2.63, 14.756], [3.644, 0.363, 15.939], [1.687, 0.895, 16.404], [5.098, 1.203, 21.938], [8.59, 6.456, 21.933], [3.337, 8.85, 23.949], [3.616, 10.492, 20.255], [5.265, 8.146, 18.734], [1.657, 9.953, 17.96], [6.828, 4.127, 18.546], [1.59, 2.455, 23.524], [8.837, 6.673, 19.896], [5.09, 7.703, 23.522], [5.004, 5.143, 18.373], [9.986, 2.778, 20.014], [10.343, 5.041, 22.416], [3.341, 6.407, 23.891], [1.595, 6.451, 21.933], [10.339, 8.851, 23.946], [3.34, 10.288, 22.421], [6.718, 9.435, 18.181], [6.84, 6.411, 23.89], [6.841, 8.852, 23.948], [8.592, 1.209, 21.938], [10.106, 9.377, 18.425], [1.592, 3.922, 22.129], [6.77, 0.075, 20.17], [3.342, 3.602, 23.946], [3.341, 5.04, 22.416], [8.59, 7.706, 23.517], [5.092, 2.457, 23.52], [3.343, 1.16, 23.89], [8.565, 1.464, 19.863], [1.586, 1.202, 21.941], [9.761, 7.763, 16.9], [2.532, 7.254, 17.937], [6.841, 10.294, 22.423], [10.323, 3.845, 18.432], [9.973, 10.426, 20.115], [3.55, 2.74, 19.784], [8.591, 2.456, 23.524], [3.012, 4.904, 16.165], [8.628, 5.432, 18.294], [6.845, 1.162, 23.898], [8.162, 8.312, 19.016], [6.838, 2.767, 20.067], [1.702, 6.395, 19.741], [1.715, 4.6, 18.534], [6.9, 1.588, 15.879], [10.167, 10.322, 16.344], [4.52, 7.342, 15.797], [8.9, 1.496, 16.496], [8.998, 5.989, 16.365], [1.515, 10.179, 14.675], [0.912, 8.716, 12.278], [0.211, 1.511, 12.887], [2.976, 2.481, 13.296], [1.136, 10.434, 12.934], [6.678, 8.786, 16.28], [1.584, 7.444, 15.195], [4.834, 3.049, 15.2], [10.26, 4.891, 16.425], [3.043, 2.402, 17.111], [0.217, 2.079, 17.392], [5.146, 9.179, 14.077], [2.867, 6.7, 16.202], [4.747, 1.598, 16.519], [8.365, 2.85, 17.956], [2.999, 3.627, 14.744], [6.853, 3.329, 14.857], [3.484, 3.826, 18.439]]}, "structure_after_r2SCAN": {"cell_angstrom": [10.5, 10.5, 29.0], "elements": "O O O O O O Si Si O Si Si O Si Si O O O Si O O O O O Si O Si O O O O O O Si O O Si Si Si O Si O O O O Si O O O Si O O Si Si Si O Si O O O Si O Si O O O Si O O O Si O O O Hf O Hf O O Hf O O O O O Hf Hf O O O O O O Hf O Hf O O O O Hf O O O O O O Hf Hf Hf Hf O O Hf O O O Hf Hf O O O Hf O O O Hf Hf Hf O Hf O O O Hf Hf O O Hf O O O O O Hf O O O O Sn Ti O O O O Ti O O O O O O O Ti Ti O Ti Sn Ti", "tags": "010010110101110000001111100001100101110110010101000011100010001111111111211221122212122212112112111122211112121122222122212122222121121112112111111111111111111111111111", "positions_angstrom": [[6.141, 8.973, 7.346], [0.322, 4.142, 12.986], [9.391, 1.949, 9.106], [10.166, 5.298, 6.3], [1.005, 7.757, 9.851], [6.963, 2.756, 8.459], [8.36, 3.204, 9.228], [8.192, 7.013, 13.287], [1.742, 6.793, 5.528], [4.53, 8.62, 10.434], [8.683, 5.002, 6.906], [8.943, 0.167, 11.171], [7.485, 4.459, 11.785], [0.156, 2.792, 13.852], [5.403, 3.307, 6.501], [3.148, 7.397, 7.705], [1.824, 9.548, 8.029], [3.17, 6.574, 6.3], [3.683, 3.306, 8.479], [4.172, 9.455, 9.095], [5.452, 9.499, 11.406], [6.708, 3.601, 12.906], [6.791, 7.187, 14.097], [3.392, 3.61, 10.096], [5.426, 7.367, 9.99], [0.199, 6.823, 6.05], [8.494, 9.266, 6.622], [4.538, 7.1, 5.572], [6.724, 8.22, 5.051], [4.131, 2.372, 10.816], [2.756, 0.336, 11.874], [7.877, 6.436, 6.685], [0.592, 8.653, 8.616], [1.95, 3.786, 10.88], [10.077, 9.801, 9.1], [9.038, 0.402, 9.574], [1.673, 7.689, 11.306], [5.73, 10.129, 12.859], [7.638, 0.006, 8.86], [5.875, 8.168, 15.05], [5.147, 0.327, 17.999], [3.407, 5.007, 6.552], [8.854, 4.558, 8.48], [1.292, 6.217, 11.783], [5.357, 8.448, 5.989], [8.339, 5.571, 12.593], [4.016, 9.436, 6.331], [2.784, 4.92, 13.38], [8.147, 7.855, 5.84], [7.968, 3.675, 6.221], [6.979, 1.038, 6.513], [7.304, 10.127, 7.334], [3.761, 1.575, 12.172], [5.323, 5.788, 9.922], [7.293, 10.348, 13.137], [4.506, 4.257, 7.467], [0.11, 7.644, 7.452], [5.345, 5.358, 8.381], [9.332, 7.07, 14.463], [3.329, 9.028, 7.78], [9.567, 7.525, 5.072], [6.842, 2.643, 6.849], [8.309, 3.459, 10.825], [9.734, 9.848, 13.632], [3.251, 7.995, 11.193], [8.627, 9.765, 12.47], [3.994, 5.075, 10.492], [1.336, 2.721, 15.008], [6.546, 5.237, 10.767], [1.635, 4.725, 12.208], [8.39, 8.171, 12.169], [5.124, 1.101, 12.882], [10.441, 3.76, 23.839], [3.519, 9.34, 18.713], [0.234, 7.884, 19.446], [10.44, 10.45, 22.314], [5.19, 9.332, 22.026], [6.962, 5.77, 20.052], [5.01, 6.663, 19.771], [5.189, 6.61, 21.827], [5.19, 4.08, 22.017], [6.938, 3.761, 23.837], [3.472, 5.414, 20.181], [8.69, 9.335, 22.021], [5.228, 1.589, 19.735], [6.94, 5.199, 22.307], [10.442, 6.566, 23.779], [10.438, 1.317, 23.791], [7.478, 4.903, 16.018], [1.689, 9.33, 22.022], [10.488, 5.483, 20.127], [3.307, 7.957, 20.132], [1.689, 7.858, 23.411], [5.479, 2.854, 17.918], [10.62, 8.655, 15.069], [8.691, 4.085, 22.025], [8.474, 0.368, 17.968], [9.207, 2.702, 14.674], [3.725, 0.449, 15.897], [1.776, 0.997, 16.345], [5.197, 1.359, 21.83], [8.69, 6.613, 21.824], [3.437, 9.006, 23.841], [3.723, 10.641, 20.146], [5.378, 8.289, 18.662], [1.752, 10.051, 17.883], [6.926, 4.261, 18.447], [1.69, 2.611, 23.416], [8.933, 6.802, 19.787], [5.189, 7.859, 23.414], [5.101, 5.279, 18.267], [10.081, 2.917, 19.926], [10.442, 5.197, 22.308], [3.44, 6.564, 23.783], [1.694, 6.608, 21.825], [10.438, 9.008, 23.838], [3.44, 10.444, 22.313], [6.821, 9.568, 18.092], [6.939, 6.567, 23.782], [6.94, 9.008, 23.84], [8.691, 1.365, 21.83], [10.204, 9.506, 18.346], [1.692, 4.078, 22.021], [6.87, 0.213, 20.07], [3.441, 3.758, 23.838], [3.441, 5.196, 22.308], [8.689, 7.863, 23.409], [5.191, 2.613, 23.412], [3.442, 1.316, 23.782], [8.664, 1.606, 19.767], [1.686, 1.358, 21.833], [9.876, 7.843, 16.804], [2.663, 7.349, 17.844], [6.94, 10.451, 22.315], [10.42, 3.969, 18.344], [10.08, 10.57, 20.016], [3.671, 2.892, 19.714], [8.69, 2.612, 23.416], [3.094, 4.969, 16.083], [8.729, 5.548, 18.196], [6.944, 1.318, 23.79], [8.268, 8.447, 18.915], [6.942, 2.915, 19.971], [1.795, 6.532, 19.636], [1.807, 4.723, 18.437], [7.0, 1.684, 15.812], [10.26, 10.419, 16.269], [4.691, 7.334, 15.747], [8.999, 1.598, 16.414], [9.108, 6.086, 16.272], [1.617, 10.27, 14.617], [0.996, 8.748, 12.308], [0.309, 1.579, 12.814], [3.071, 2.465, 13.288], [1.247, 10.507, 12.878], [6.776, 8.896, 16.2], [1.73, 7.526, 15.12], [4.927, 3.153, 15.142], [10.371, 4.987, 16.324], [3.132, 2.5, 17.045], [0.303, 2.185, 17.318], [5.154, 9.21, 14.042], [3.0, 6.769, 16.124], [4.826, 1.706, 16.456], [8.463, 2.981, 17.849], [3.077, 3.688, 14.676], [6.935, 3.424, 14.807], [3.582, 3.965, 18.356]]}, "run_times": ["melt and quench of 2 cells with the learned potential PET-MAD, 64 runs (168 atoms): 2,200 to 5,316 s each on 4 vCPUs (AMD EPYC, Intel Xeon).", "r²SCAN relaxation, 128 runs (168 atoms): 105 to 1,274 s each on 16 vCPUs (AMD EPYC, Intel Xeon).", "HSE06 single point, 4 runs (168 atoms): 670 to 1,073 s each on 16 vCPUs (AMD EPYC, Intel Xeon)."]}